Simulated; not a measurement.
{"formula": "InZrS2", "space_group": "P-3m1", "property": "Bader charges", "method": {"name": "r²SCAN, with Bader's analysis of the density", "program": "our DFT code", "known_error": "In our tests on over 100 crystals, our DFT code's and VASP's mean charges of an element differed by 0.01 e in the median, and by about 0.3 e at most, in perchlorates, where our DFT code's match a calculation with all the electrons."}, "notes": ["A Bader charge is not an oxidation state: in a salt it's usually smaller, and in an alloy it also counts how the atoms share the space.", "Our own script averages the atoms' charges, and gives any maximum of the density on a bond between two like atoms of a non-metal or metalloid to those atoms.", "Electrons between the atoms, as in an electride, count as an atom's unless the density has a maximum there."], "structure": {"cell": {"a": 3.604, "c": 8.301}, "sites": [["In", "1a", 0, 0, 0], ["Zr", "1b", 0, 0, 0.5], ["S", "2d", "1/3", "2/3", 0.3162]], "relaxed_in": "r²SCAN", "starting_structure": "a calculated one from the Alexandria database"}, "values": {"mean_charges_e": {"In": 0.46, "Zr": 2.03, "S": -1.24}, "mean_basin_volumes_Å3": {"In": 28.9, "Zr": 12.7, "S": 25.9}}, "ground_state": {"method": "r²SCAN", "program": "our DFT code", "energy_above_hull_meV_per_atom": 37, "magnetic_order": "none"}, "run_times": {"this_property": ["Our DFT code, r²SCAN single point with Bader charges (4 atoms, 2,592 k-points): 9 s on 4 vCPUs (AMD EPYC)."]}}